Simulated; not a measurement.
{"material": "P4/mmm Ba₂Nb₅O₉(001) on P6₃/mmc NiAs(10-10)", "family": "joints between two conductors", "design": {"substrate": "NiAs", "film": "Ba2Nb5O9", "fit": 1}, "method": "One abrupt interface between two stoichiometric slabs in vacuum, at 0 K, with the film strained to the substrate. Indices are on the axes of each space group's standard setting. Each crystal was relaxed beforehand in r²SCAN+rVV10 in VASP. The learned potential PET-MAD ranked its faces and endings, and with D3 chose the arrangement, and but for magnetic metals and some other magnets set the film's thinning and inner displacements and each slab's far face, which DFT holds as they are. r²SCAN+rVV10 in our DFT code (PAW, 480 eV, dipole correction) relaxed up to 6 Å on each side of the interface, and the same atoms of each slab alone, for up to three pairs of endings. The values are those of the pair with the highest work of separation less the cost of its two cuts, which is the potential's less what the bare slabs gain in DFT.", "check_against_measurements": {"summary": "The works were compared with published values for 30 pairs. The 6 pairs of solid elements, whose values rest on estimated surface energies, were 0.27 J/m² off (root mean square), but the 24 of a metal on a carbide, nitride or boride, mostly measured as liquid drops and then raised by 28% (the median by which the solid metals' calculated surface energies exceed their liquids' measured surface tensions), were 1.3 J/m² too high on average, and their differences hardly beat predicting none (1.15 against 1.26 J/m²). The work functions of 41 faces, nearly all of elements, were 0.31 eV off, and 0.11 eV too low on average. Works between other compounds, and the distance, are unchecked. About a fifth of the library was added after this comparison: most of its magnets, ordered alloys and semimetals, every crystal of over 24 atoms, and those with Pr, Nd or a noble gas.", "properties": {"work of separation": {"bar": "missed, with an error in a change of 1.18 J/m², against a bar of 0.45 and 1.44 for predicting no change", "least_change_taken_as_resolved": "1.45 J/m²"}, "contact potential": {"bar": "missed, with an error in a change of 0.41 eV, against a bar of 0.30 and 0.82 for predicting no change", "least_change_taken_as_resolved": "0.45 eV"}}}, "warnings": ["Nothing tests how far the two crystals would react in time, or whether this interface could be grown. Other faces, endings or oxygen contents can give very different values."], "substrate": {"formula": "NiAs", "space_group": "P6_3/mmc", "lattice_lengths_A": [3.593, 3.593, 4.999], "face": "(10-10)", "cells_in_the_ending": 1, "outer_planes_before_relaxing": "As, Ni₂ at 1.0 Å, As at 2.1 Å", "on_the_relaxed_bare_face": "each element's outermost atom lies at a depth of 0.0 Å for As and 1.1 Å for Ni", "bare_work_function_eV": 5.09}, "film": {"formula": "Ba2Nb5O9", "space_group": "P4/mmm", "lattice_lengths_A": [4.168, 4.168, 12.203], "face": "(001)", "cells_in_the_ending": 1, "outer_planes_before_relaxing": "BaO, NbO₂ at 2.1 Å", "on_the_relaxed_bare_face": "each element's outermost atom lies at a depth of 0.0 Å for O, 0.1 Å for Ba and 1.9 Å for Nb", "note": "The lattice lengths are the unstrained crystal's, and the bare levels the strained film's.", "bare_work_function_eV": 1.73}, "fit": "6 cells of Ba₂Nb₅O₉(001) on 6 of NiAs(10-10), with [110] along [1-21-3], in 107.8 Å² and 192 atoms; the film is strained by +4.6% and −1.1% in the plane and −0.9% along its normal", "values": {"work_of_separation_J_per_m2": 1.3, "shortest_distance_across_A": 3.2, "contact_potential_eV": -3.36}, "standard_errors": {}, "definitions": {"work_of_separation_J_per_m2": "The energy to part the interface into two relaxed slabs, with the film still strained.", "shortest_distance_across_A": "The shortest distance between an atom of the substrate and one of the film.", "contact_potential_eV": "The film's work function less the substrate's, on the bare faces that join."}, "search": ["the learned potential PET-MAD, with D3's dispersion, relaxed 32 placings of 2 pairs of endings, and has a work of separation of 1.39 J/m² for this one", "NiAs ends, before relaxing and in one cell of its face, in As, Ni₂ at 1.0 Å, As at 2.1 Å", "Ba₂Nb₅O₉ ends, before relaxing and in one cell of its face, in BaO, NbO₂ at 2.1 Å"], "other_endings": ["in the same DFT with Ba₂Nb₅O₉ ending in NbO₂, Nb₂O at 2.1 Å, which ranks 0.30 J/m² behind: contact potential −1.84 eV and work of separation 0.99 J/m², with a bare work function of 3.25 eV for Ba₂Nb₅O₉ and Nb–As nearest across (its joined cell's furthest atom, of As, moved 0.24 Å)"], "bonding": "shortest distance across 3.20 Å (Ba–As, the film's atom first); contacts within 1.17 times their covalent radii and 0.7 Å of both atoms' shortest: Ba–As 9.3 per nm² at 3.20–3.68 Å, Ba–Ni 4.6 per nm² at 3.74–3.87 Å", "structure": {"cell_A": [[3.593, 4.999, 0.0], [-14.374, 9.998, 0.0], [0.0, 0.0, 38.4]], "symbols": "As Ni Ni As As Ni Ni As As Ni Ni As As Ni Ni As As Ni Ni As As Ni Ni As As Ni Ni As As Ni Ni As As Ni Ni As As Ni Ni As As Ni Ni As As Ni Ni As As Ni Ni As As Ni Ni As As Ni Ni As As Ni Ni As As Ni Ni As As Ni Ni As As Ni Ni As As Ni Ni As As Ni Ni As As Ni Ni As As Ni Ni As As Ni Ni As O O Nb Nb Nb O Nb O O Ba O Nb O O O Ba O O Nb Nb Nb O Nb O O Ba O Nb O O O Ba O O Nb Nb Nb O Nb O O Ba O Nb O O O Ba O O Nb Nb Nb O Nb O O Ba O Nb O O O Ba O O Nb Nb Nb O Nb O O Ba O Nb O O O Ba O O Nb Nb Nb O Nb O O Ba O Nb O O O Ba", "substrate_atoms": 96, "positions_from_the_learned_potential_A": [[-10.78, 11.24, 7.19], [-8.99, 10.03, 8.24], [-8.98, 12.46, 8.24], [-10.78, 8.75, 9.03], [-8.98, 11.25, 10.23], [-7.19, 9.99, 11.2], [-10.78, 7.51, 11.2], [-8.98, 13.75, 12.22], [-10.78, 11.25, 13.26], [-8.98, 10.01, 14.29], [-8.99, 12.5, 14.3], [-10.78, 8.74, 15.26], [-8.95, 11.24, 16.45], [-10.77, 9.98, 17.25], [-10.76, 12.52, 17.26], [-12.54, 8.76, 18.33], [-7.19, 6.25, 7.19], [-5.39, 5.04, 8.24], [-5.39, 7.46, 8.24], [-3.6, 8.75, 9.03], [-5.39, 6.25, 10.23], [-3.59, 4.99, 11.2], [-3.59, 7.51, 11.2], [-5.39, 8.75, 12.22], [-7.19, 6.25, 13.26], [-5.39, 5.0, 14.27], [-5.39, 7.49, 14.27], [-3.59, 8.75, 15.24], [-5.4, 6.25, 16.4], [-3.62, 9.98, 17.26], [-7.18, 7.51, 17.23], [-5.36, 8.65, 18.3], [-7.19, 11.24, 7.19], [-5.39, 10.03, 8.24], [-8.98, 7.46, 8.24], [-7.19, 8.75, 9.03], [-5.39, 11.25, 10.23], [-3.59, 9.99, 11.2], [-7.19, 7.51, 11.2], [-8.98, 8.75, 12.22], [-7.19, 11.25, 13.26], [-5.39, 10.01, 14.28], [-8.98, 7.5, 14.28], [-7.18, 8.75, 15.23], [-8.97, 6.27, 16.4], [-7.12, 9.97, 17.23], [-10.75, 7.52, 17.3], [-8.91, 8.78, 18.29], [-3.59, 6.25, 7.19], [-1.8, 5.04, 8.24], [-1.8, 7.46, 8.24], [-3.6, 3.75, 9.03], [-1.8, 6.25, 10.23], [-0.0, 4.99, 11.2], [-3.59, 2.51, 11.2], [-1.8, 8.75, 12.22], [-3.59, 6.25, 13.26], [-1.8, 5.0, 14.28], [-1.79, 7.49, 14.28], [-3.6, 3.75, 15.23], [-1.79, 6.22, 16.41], [-3.62, 4.99, 17.23], [-3.57, 7.5, 17.24], [-5.42, 3.79, 18.29], [-0.0, 1.25, 7.19], [-12.58, 10.03, 8.24], [-12.58, 12.46, 8.24], [-10.78, 13.75, 9.03], [-12.58, 11.25, 10.23], [-10.78, 9.99, 11.2], [-10.78, 12.5, 11.2], [1.8, 3.75, 12.22], [0.0, 1.25, 13.26], [-12.57, 10.0, 14.29], [-12.58, 12.49, 14.3], [-10.78, 13.77, 15.27], [-12.59, 11.25, 16.47], [3.56, 4.97, 17.33], [-0.07, 2.52, 17.24], [1.75, 3.64, 18.31], [-0.0, 6.25, 7.19], [1.79, 5.04, 8.24], [-1.8, 2.46, 8.24], [-0.0, 3.75, 9.03], [1.8, 6.25, 10.23], [-10.78, 14.99, 11.2], [0.0, 2.51, 11.2], [-1.8, 3.75, 12.22], [0.0, 6.25, 13.26], [1.79, 5.0, 14.29], [-1.8, 2.49, 14.29], [-0.0, 3.76, 15.25], [1.77, 6.23, 16.43], [0.0, 4.97, 17.28], [-3.62, 2.53, 17.25], [-1.87, 3.84, 18.31], [-3.56, 6.24, 31.21], [-5.96, 7.9, 31.2], [-3.85, 8.33, 31.09], [-3.56, 6.23, 29.17], [-5.96, 7.9, 29.17], [-5.66, 5.82, 29.08], [-3.86, 8.32, 27.14], [-3.56, 6.24, 27.01], [-5.96, 7.9, 27.02], [-5.59, 5.9, 25.13], [-3.97, 8.26, 25.01], [-3.68, 8.5, 23.04], [-3.51, 6.19, 23.22], [-6.03, 7.88, 23.01], [-3.74, 8.03, 21.24], [-5.46, 6.15, 20.6], [-8.35, 9.57, 31.21], [-10.75, 11.24, 31.2], [-8.64, 11.66, 31.09], [-8.35, 9.56, 29.17], [-10.75, 11.23, 29.17], [-10.45, 9.15, 29.08], [-8.65, 11.65, 27.14], [-8.35, 9.57, 27.01], [-10.75, 11.23, 27.02], [-10.39, 9.2, 25.16], [-8.7, 11.6, 25.03], [-8.57, 11.81, 23.08], [-8.32, 9.55, 23.08], [-10.78, 11.28, 23.13], [-8.8, 11.56, 21.22], [-10.44, 9.39, 20.98], [-7.76, 5.41, 31.21], [-10.15, 7.07, 31.2], [-8.04, 7.49, 31.09], [-7.75, 5.4, 29.17], [-10.15, 7.07, 29.17], [-6.26, 9.98, 29.08], [-8.05, 7.49, 27.14], [-7.75, 5.4, 27.01], [-10.15, 7.07, 27.02], [-6.18, 10.05, 25.12], [-8.11, 7.41, 24.98], [-7.91, 7.66, 23.01], [-4.16, 10.35, 23.03], [-6.65, 12.09, 23.07], [-8.21, 7.36, 21.19], [-6.34, 10.43, 20.72], [1.23, 2.91, 31.21], [-1.17, 4.57, 31.2], [0.94, 4.99, 31.09], [1.23, 2.9, 29.17], [-1.17, 4.57, 29.17], [-0.87, 2.49, 29.08], [0.93, 4.99, 27.14], [1.23, 2.9, 27.01], [-1.17, 4.57, 27.02], [-0.82, 2.58, 25.16], [0.88, 4.94, 25.02], [1.09, 5.17, 23.06], [1.31, 2.92, 23.11], [-1.21, 4.54, 23.05], [0.86, 4.93, 21.21], [-0.46, 2.65, 20.85], [-12.55, 8.74, 31.21], [-0.57, 0.4, 31.2], [-12.84, 10.83, 31.09], [-12.54, 8.73, 29.17], [-0.57, 0.4, 29.17], [-11.05, 13.32, 29.08], [-12.84, 10.82, 27.14], [-12.54, 8.73, 27.01], [-0.57, 0.4, 27.02], [-11.0, 13.39, 25.18], [-12.89, 10.78, 25.04], [-12.71, 10.99, 23.1], [-12.51, 8.75, 23.11], [-0.59, 0.46, 23.1], [-12.9, 10.77, 21.23], [-10.83, 13.51, 20.96], [-2.96, 2.07, 31.21], [-5.36, 3.74, 31.2], [-3.25, 4.16, 31.09], [-2.96, 2.06, 29.17], [-5.36, 3.74, 29.17], [-1.46, 6.65, 29.08], [-3.26, 4.15, 27.14], [-2.96, 2.07, 27.01], [-5.36, 3.73, 27.02], [-1.4, 6.73, 25.14], [-3.28, 4.05, 25.03], [-3.12, 4.34, 23.06], [0.65, 7.04, 23.09], [-1.82, 8.75, 23.21], [-3.49, 4.11, 21.25], [-1.2, 6.81, 20.71]], "relaxed_positions_A": [[-10.78, 11.24, 7.19], [-8.99, 10.03, 8.24], [-8.98, 12.46, 8.24], [-10.78, 8.75, 9.03], [-8.98, 11.25, 10.23], [-7.19, 9.99, 11.2], [-10.78, 7.51, 11.2], [-8.98, 13.75, 12.22], [-10.78, 11.25, 13.26], [-8.98, 10.01, 14.28], [-8.98, 12.5, 14.29], [-10.78, 8.75, 15.27], [-8.97, 11.24, 16.46], [-10.78, 9.98, 17.27], [-10.76, 12.52, 17.29], [-12.54, 8.76, 18.32], [-7.19, 6.25, 7.19], [-5.39, 5.04, 8.24], [-5.39, 7.46, 8.24], [-3.6, 8.75, 9.03], [-5.39, 6.25, 10.23], [-3.59, 4.99, 11.2], [-3.59, 7.51, 11.2], [-5.39, 8.75, 12.22], [-7.19, 6.25, 13.26], [-5.39, 5.0, 14.27], [-5.39, 7.49, 14.27], [-3.59, 8.75, 15.25], [-5.4, 6.25, 16.41], [-3.62, 9.97, 17.27], [-7.18, 7.51, 17.24], [-5.36, 8.65, 18.29], [-7.19, 11.24, 7.19], [-5.39, 10.03, 8.24], [-8.98, 7.46, 8.24], [-7.19, 8.75, 9.03], [-5.39, 11.25, 10.23], [-3.59, 9.99, 11.2], [-7.19, 7.51, 11.2], [-8.98, 8.75, 12.22], [-7.19, 11.25, 13.26], [-5.39, 10.0, 14.27], [-8.99, 7.5, 14.28], [-7.18, 8.75, 15.24], [-8.98, 6.26, 16.42], [-7.15, 9.97, 17.25], [-10.76, 7.52, 17.29], [-8.93, 8.77, 18.28], [-3.59, 6.25, 7.19], [-1.8, 5.04, 8.24], [-1.8, 7.46, 8.24], [-3.6, 3.75, 9.03], [-1.8, 6.25, 10.23], [-0.0, 4.99, 11.2], [-3.59, 2.51, 11.2], [-1.8, 8.75, 12.22], [-3.59, 6.25, 13.26], [-1.79, 5.0, 14.28], [-1.8, 7.49, 14.27], [-3.6, 3.74, 15.25], [-1.78, 6.22, 16.42], [-3.63, 4.99, 17.25], [-3.56, 7.5, 17.24], [-5.41, 3.78, 18.28], [-0.0, 1.25, 7.19], [-12.58, 10.03, 8.24], [-12.58, 12.46, 8.24], [-10.78, 13.75, 9.03], [-12.58, 11.25, 10.23], [-10.78, 9.99, 11.2], [-10.78, 12.5, 11.2], [1.8, 3.75, 12.22], [0.0, 1.25, 13.26], [-12.58, 10.0, 14.28], [-12.58, 12.49, 14.29], [-10.78, 13.75, 15.28], [-12.58, 11.26, 16.47], [3.58, 4.97, 17.3], [-0.05, 2.52, 17.27], [1.76, 3.69, 18.3], [-0.0, 6.25, 7.19], [1.79, 5.04, 8.24], [-1.8, 2.46, 8.24], [-0.0, 3.75, 9.03], [1.8, 6.25, 10.23], [-10.78, 14.99, 11.2], [0.0, 2.51, 11.2], [-1.8, 3.75, 12.22], [0.0, 6.25, 13.26], [1.8, 5.0, 14.29], [-1.8, 2.49, 14.28], [-0.0, 3.74, 15.25], [1.79, 6.24, 16.43], [0.01, 4.97, 17.27], [-3.6, 2.52, 17.27], [-1.85, 3.84, 18.3], [-3.56, 6.24, 31.24], [-5.96, 7.91, 31.23], [-3.85, 8.33, 31.11], [-3.56, 6.23, 29.19], [-5.96, 7.91, 29.19], [-5.66, 5.82, 29.1], [-3.86, 8.32, 27.17], [-3.56, 6.24, 27.04], [-5.96, 7.9, 27.04], [-5.6, 5.89, 25.15], [-3.94, 8.26, 25.05], [-3.72, 8.48, 23.06], [-3.56, 6.17, 23.19], [-6.03, 7.88, 23.06], [-3.8, 8.07, 21.25], [-5.48, 6.11, 20.75], [-8.36, 9.58, 31.24], [-10.75, 11.24, 31.23], [-8.65, 11.66, 31.11], [-8.35, 9.57, 29.19], [-10.75, 11.24, 29.19], [-10.45, 9.16, 29.1], [-8.65, 11.66, 27.17], [-8.35, 9.57, 27.04], [-10.75, 11.24, 27.04], [-10.39, 9.2, 25.17], [-8.68, 11.62, 25.06], [-8.57, 11.82, 23.1], [-8.3, 9.56, 23.1], [-10.75, 11.33, 23.13], [-8.75, 11.57, 21.24], [-10.41, 9.4, 21.03], [-7.76, 5.41, 31.24], [-10.15, 7.07, 31.23], [-8.05, 7.5, 31.11], [-7.75, 5.4, 29.19], [-10.15, 7.07, 29.19], [-6.26, 9.99, 29.1], [-8.05, 7.49, 27.17], [-7.75, 5.41, 27.04], [-10.15, 7.07, 27.04], [-6.19, 10.05, 25.14], [-8.09, 7.43, 25.03], [-7.94, 7.66, 23.05], [-4.17, 10.33, 23.07], [-6.61, 12.14, 23.09], [-8.15, 7.34, 21.22], [-6.27, 10.38, 20.86], [1.23, 2.91, 31.24], [-1.17, 4.57, 31.23], [0.94, 5.0, 31.11], [1.23, 2.9, 29.19], [-1.17, 4.57, 29.19], [-0.87, 2.49, 29.1], [0.93, 4.99, 27.17], [1.23, 2.91, 27.04], [-1.17, 4.57, 27.04], [-0.82, 2.56, 25.17], [0.89, 4.96, 25.05], [1.1, 5.14, 23.08], [1.34, 2.96, 23.12], [-1.23, 4.56, 23.08], [0.83, 4.94, 21.24], [-0.54, 2.64, 20.97], [-12.55, 8.74, 31.24], [-0.57, 0.41, 31.23], [-12.84, 10.83, 31.11], [-12.54, 8.73, 29.19], [-0.57, 0.41, 29.19], [-11.05, 13.32, 29.1], [-12.84, 10.82, 27.17], [-12.54, 8.74, 27.04], [-0.57, 0.41, 27.04], [-11.01, 13.38, 25.18], [-12.87, 10.81, 25.07], [-12.71, 10.97, 23.11], [-12.47, 8.78, 23.12], [-0.58, 0.48, 23.11], [-12.91, 10.79, 21.25], [-10.85, 13.5, 21.03], [-2.97, 2.08, 31.24], [-5.36, 3.74, 31.23], [-3.26, 4.17, 31.11], [-2.96, 2.07, 29.19], [-5.36, 3.74, 29.19], [-1.47, 6.66, 29.1], [-3.26, 4.16, 27.17], [-2.96, 2.07, 27.04], [-5.36, 3.74, 27.04], [-1.41, 6.72, 25.16], [-3.3, 4.08, 25.06], [-3.13, 4.3, 23.07], [0.67, 7.06, 23.11], [-1.84, 8.7, 23.19], [-3.47, 4.09, 21.26], [-1.24, 6.81, 20.85]], "largest_force_eV_per_A": 0.054}, "run_times": ["structure search with the learned potential PET-MAD and D3 (192 atoms): 432 s on 16 vCPUs (AMD EPYC).", "r²SCAN+rVV10 relaxation of a slab in our DFT code, 2 runs (96 to 192 atoms): 102 to 1,702 s each on 16 vCPUs (AMD EPYC).", "r²SCAN+rVV10 single point of a slab in our DFT code, 2 runs (96 to 192 atoms): 103 to 687 s each on 16 vCPUs (AMD EPYC, Intel Xeon).", "r²SCAN+rVV10 relaxation of a slab in our DFT code, 5 runs (96 to 192 atoms): 793 to 14,818 s each on 16 vCPUs (AMD EPYC).", "r²SCAN+rVV10 single point of a slab in our DFT code, 2 runs (96 atoms): 285 to 428 s each on 16 vCPUs (AMD EPYC).", "r²SCAN+rVV10 single point of a slab in our DFT code (192 atoms): 1,103 s on 60 vCPUs (AMD EPYC).", "a step, with no result as it stopped with an error, 2 runs: 542 to 556 s each on 16 vCPUs (AMD EPYC)."]}